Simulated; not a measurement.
{"material": "amorphous SiO₂/largely crystalline HfO₂ with an oxide layer of Y", "family": "dipole layers between amorphous silica and largely crystalline hafnia", "design": {"dopant": "Y", "codopant": null, "share": 50}, "added_cations_1e14_per_cm2": {"Y": 7.26}, "method": "Learned potentials made this structure. NEP89 quenched the two films, and PET-MAD relaxed them, and then, with every mass set to 25 u, melted the middle of the stack at 5000 K, held it at 3200 K for 4.5 ps, cooled it to 1400 K in 9 ps and then to 100 K, and relaxed it. r²SCAN at 500 eV (PAW, Γ point, dipole correction) then relaxed it for up to 12 steps, towards 0.12 eV/Å. Atoms tagged 0 stayed where the potentials put them, and those tagged 2 moved as one body. The undoped stacks' and crystalline oxides' values were calculated beforehand in the DFT code, with the same PAW files. A threshold shift is the vacuum step of a blank, which is the same stack with a layer of HfO₂, less this stack's.", "check_against_measurements": "This method missed its check: for six elements, differences between mean shifts were 0.32 V off, where 0.25 was allowed and predicting no change gives 0.44. That supports a large change's direction, and not its size. The other quantities are unchecked. Measured with Y alone, in other stacks: −0.14 V for 0.1 nm of its oxide, and −0.22 V for 0.7 nm (Zheng et al., IEEE Transactions on Electron Devices, 2022).", "limits": "There is no silicon channel, gate metal or fixed charge, and the layer was put at the interface by hand. The potentials have no explicit long-range electrostatics. PET-MAD's energies favour large dipoles more than r²SCAN's do, so it probably exaggerates differences between layers. The slab's free faces can set its gap. The melt's height is fixed by an assumed volume for each oxide, which the added thickness mostly repeats.", "note": "This is one small glass. Its step scatters from glass to glass by 0.6 to 1.2 V, depending on the layer, so only the mean of many is a prediction. A state's shares are as the DFT code divides it among the atoms, and another division would give other shares.", "zero_of_the_shifts": "The blank only adds HfO₂ to HfO₂, which should shift nothing, yet its vacuum step lies 0.26 ± 0.05 V from that of the stack with no layer, for an unknown cause. So the zero of these shifts is unsure by about that much, and those from the blank were mostly more negative than the measured ones.", "threshold_shift_of_all_cells_V": {"mean": -0.468, "standard_error": 0.07, "cells": 128, "mean_from_the_stack_with_no_layer": -0.203}, "r2SCAN": {"vacuum_step_hafnia_less_silica_eV": -0.757, "slab_gap_eV": 4.29, "highest_filled_state_shares": {"Si": 0.01, "O": 0.93, "Hf": 0.01, "Y": 0.05}, "lowest_empty_state_shares": {"Si": 0.1, "O": 0.51, "Hf": 0.34, "Y": 0.05}, "threshold_shift_V": -0.095, "largest_force_left_eV_per_angstrom": 0.194, "dopants": {"Y": {"effective_coordination_number": 5.54, "oxygen_bond_angstrom": 2.27, "share_of_its_oxygens_on_Si": 0.47, "share_of_its_oxygens_on_Hf": 0.53}}, "Si_O_Si_bridges": 42, "oxygens_on_one_Si": 12, "O_O_bonds": 0}, "structure_from_the_learned_potentials": {"cell_angstrom": [10.5, 10.5, 29.0], "elements": "Si O Si O O O O O O Si O O O O Si Si O Si O Si O O O O Si O Si Si O O Si O O Si Si Si O O O Si O Si O O O Si Si Si Si O O O O O O O O O O O Si Si O O Si O O Si O O O O O O O Hf Hf O O Hf O O O Hf O O Hf O Hf O O Hf O Hf O O Hf Hf O O Hf O O Hf O O O O Hf Hf Hf O O O O O Hf O Hf O O O O O O O O Hf Hf O O O Hf Hf Hf O O O O O O Hf Hf O Y O Y O O O O O Y O O O Y Y Y Y O O Y O", "tags": "00010100001101010001111001111001111101100101001000011001000111011110001111212111112121212121211111221211212122221112212222211211122122121222122211111111111111111111", "positions_angstrom": [[9.522, 5.212, 6.436], [1.116, 10.161, 7.647], [8.882, 2.516, 6.429], [2.601, 6.807, 11.687], [2.77, 6.05, 5.604], [9.586, 9.478, 9.946], [8.828, 3.955, 5.652], [6.67, 3.954, 9.002], [2.35, 8.626, 5.722], [1.227, 9.735, 6.057], [6.664, 4.888, 15.373], [8.691, 6.091, 16.306], [7.623, 1.512, 6.162], [4.703, 8.359, 10.028], [9.323, 7.994, 6.376], [3.195, 4.531, 9.199], [2.025, 3.406, 5.341], [4.542, 7.228, 8.887], [2.175, 1.933, 7.392], [2.762, 0.366, 11.553], [0.527, 7.841, 12.907], [0.115, 1.264, 9.14], [2.998, 1.841, 12.248], [5.944, 7.46, 8.068], [6.15, 8.318, 6.688], [6.608, 9.996, 11.258], [8.215, 5.203, 15.013], [9.673, 7.914, 9.516], [2.517, 0.587, 9.916], [8.635, 5.38, 7.804], [1.447, 2.0, 5.935], [8.385, 1.237, 10.58], [5.925, 2.093, 10.864], [7.068, 1.047, 11.53], [1.91, 2.957, 12.942], [0.327, 4.28, 10.785], [1.71, 0.561, 5.214], [4.138, 3.228, 9.522], [5.661, 7.809, 12.381], [3.375, 7.465, 6.172], [9.518, 6.581, 5.594], [1.48, 8.946, 13.665], [7.717, 8.217, 6.268], [4.185, 5.79, 9.559], [3.365, 7.484, 7.797], [2.111, 4.739, 6.318], [1.024, 6.957, 11.617], [8.258, 4.146, 8.779], [6.875, 0.624, 7.329], [3.033, 4.495, 7.613], [9.944, 7.774, 7.882], [1.289, 2.425, 14.295], [0.741, 3.07, 11.782], [5.924, 9.937, 6.781], [8.842, 2.826, 8.027], [4.147, 10.092, 11.829], [4.935, 7.755, 5.717], [0.576, 4.932, 6.816], [10.242, 9.147, 5.688], [0.613, 7.494, 10.15], [9.201, 0.426, 9.393], [5.66, 2.702, 9.377], [5.98, 1.523, 8.321], [8.444, 7.115, 10.195], [5.288, 9.041, 11.379], [9.305, 4.194, 10.09], [8.26, 6.301, 13.823], [1.67, 0.915, 8.544], [10.326, 1.927, 6.058], [8.086, 10.448, 8.174], [0.194, 5.555, 11.769], [1.689, 4.45, 9.828], [0.731, 9.375, 15.021], [6.959, 1.595, 13.046], [1.467, 4.741, 23.781], [1.481, 10.391, 18.626], [8.472, 6.186, 22.251], [10.353, 9.296, 17.966], [8.448, 3.752, 19.859], [10.059, 7.968, 19.698], [5.71, 4.961, 12.412], [8.047, 8.954, 16.604], [6.716, 2.35, 21.775], [10.256, 2.685, 19.594], [1.461, 2.297, 23.719], [1.4, 6.74, 16.386], [3.216, 3.593, 23.358], [1.583, 6.39, 20.031], [6.717, 3.6, 23.362], [0.123, 1.369, 18.038], [4.97, 9.991, 23.778], [3.292, 2.496, 19.646], [10.214, 7.593, 21.76], [3.225, 7.612, 19.644], [8.496, 1.226, 19.723], [1.396, 8.953, 20.015], [8.602, 0.038, 17.804], [4.809, 10.286, 18.041], [6.72, 10.32, 21.965], [8.473, 9.998, 23.776], [6.748, 2.444, 19.395], [3.22, 5.064, 21.966], [4.935, 6.534, 20.218], [6.646, 7.648, 19.718], [10.217, 10.319, 21.954], [7.196, 3.548, 17.69], [3.215, 2.343, 21.77], [3.332, 6.372, 18.011], [4.97, 0.934, 22.256], [10.22, 8.847, 23.344], [1.468, 0.931, 22.243], [10.209, 2.347, 21.764], [3.184, 1.063, 18.144], [2.878, 9.001, 17.924], [1.607, 3.706, 19.566], [8.468, 2.305, 23.727], [4.97, 6.182, 22.254], [10.15, 4.048, 17.901], [3.222, 8.845, 23.348], [6.73, 7.598, 21.769], [3.224, 7.591, 21.765], [3.222, 10.316, 21.957], [4.964, 4.743, 23.786], [5.019, 1.241, 20.098], [5.066, 8.964, 19.461], [1.47, 7.55, 23.714], [4.798, 3.497, 18.841], [1.434, 5.349, 18.098], [8.428, 5.188, 18.369], [8.48, 7.554, 23.726], [6.719, 5.07, 21.972], [8.258, 8.951, 19.464], [8.468, 0.938, 22.249], [1.469, 6.177, 22.247], [3.148, 7.713, 16.227], [4.963, 2.3, 23.732], [1.462, 1.202, 20.178], [4.975, 7.551, 23.724], [8.47, 4.748, 23.783], [10.219, 5.064, 21.962], [8.405, 6.433, 20.133], [6.725, 8.848, 23.354], [10.216, 3.594, 23.354], [1.471, 9.991, 23.769], [7.336, 6.355, 11.894], [3.003, 4.165, 13.132], [7.194, 2.503, 15.639], [8.849, 1.254, 16.253], [5.018, 8.922, 16.554], [5.049, 2.777, 15.206], [8.998, 3.787, 14.993], [6.746, 6.494, 18.069], [0.192, 2.683, 16.076], [2.878, 8.214, 14.205], [10.123, 6.59, 18.282], [1.684, 10.087, 12.476], [10.052, 7.922, 16.178], [4.479, 4.333, 16.69], [5.017, 2.981, 12.992], [3.996, 6.27, 13.129], [6.558, 0.855, 17.874], [2.289, 3.985, 16.895], [6.568, 7.366, 16.092], [4.44, 6.369, 15.486]]}, "structure_after_r2SCAN": {"cell_angstrom": [10.5, 10.5, 29.0], "elements": "Si O Si O O O O O O Si O O O O Si Si O Si O Si O O O O Si O Si Si O O Si O O Si Si Si O O O Si O Si O O O Si Si Si Si O O O O O O O O O O O Si Si O O Si O O Si O O O O O O O Hf Hf O O Hf O O O Hf O O Hf O Hf O O Hf O Hf O O Hf Hf O O Hf O O Hf O O O O Hf Hf Hf O O O O O Hf O Hf O O O O O O O O Hf Hf O O O Hf Hf Hf O O O O O O Hf Hf O Y O Y O O O O O Y O O O Y Y Y Y O O Y O", "tags": "00010100001101010001111001111001111101100101001000011001000111011110001111212111112121212121211111221211212122221112212222211211122122121222122211111111111111111111", "positions_angstrom": [[9.522, 5.212, 6.436], [1.116, 10.161, 7.647], [8.882, 2.516, 6.429], [2.553, 6.777, 11.47], [2.77, 6.05, 5.604], [9.625, 9.521, 9.934], [8.828, 3.955, 5.652], [6.67, 3.954, 9.002], [2.35, 8.626, 5.722], [1.227, 9.735, 6.057], [6.765, 4.489, 14.675], [8.864, 5.73, 15.702], [7.623, 1.512, 6.162], [4.695, 8.355, 10.018], [9.323, 7.994, 6.376], [3.194, 4.529, 9.193], [2.025, 3.406, 5.341], [4.542, 7.228, 8.887], [2.175, 1.933, 7.392], [2.903, 0.317, 11.417], [0.627, 7.799, 12.946], [0.143, 1.291, 9.14], [3.11, 1.818, 12.01], [5.944, 7.46, 8.068], [6.15, 8.318, 6.688], [6.706, 9.956, 11.112], [8.306, 4.894, 14.417], [9.616, 7.966, 9.475], [2.614, 0.508, 9.804], [8.635, 5.38, 7.804], [1.447, 2.0, 5.935], [8.413, 1.29, 10.522], [5.936, 2.05, 10.821], [7.096, 1.007, 11.43], [2.02, 2.886, 12.713], [0.331, 4.258, 10.758], [1.71, 0.561, 5.214], [4.131, 3.221, 9.5], [5.815, 7.748, 12.26], [3.375, 7.465, 6.172], [9.518, 6.581, 5.594], [1.775, 8.888, 13.47], [7.717, 8.217, 6.268], [4.208, 5.78, 9.541], [3.365, 7.484, 7.797], [2.111, 4.739, 6.318], [0.993, 6.901, 11.59], [8.258, 4.146, 8.779], [6.875, 0.624, 7.329], [3.033, 4.495, 7.613], [9.944, 7.774, 7.882], [1.564, 2.255, 14.076], [0.755, 2.987, 11.663], [5.924, 9.937, 6.781], [8.842, 2.826, 8.027], [4.291, 10.093, 11.784], [4.935, 7.755, 5.717], [0.576, 4.932, 6.816], [10.242, 9.147, 5.688], [0.463, 7.441, 10.182], [9.221, 0.452, 9.363], [5.652, 2.705, 9.367], [5.98, 1.523, 8.321], [8.309, 7.214, 9.987], [5.399, 9.01, 11.324], [9.28, 4.235, 10.099], [8.288, 6.159, 13.376], [1.67, 0.915, 8.544], [10.326, 1.927, 6.058], [8.086, 10.448, 8.174], [0.214, 5.484, 11.807], [1.675, 4.463, 9.793], [1.32, 9.226, 14.97], [6.98, 1.477, 12.957], [1.658, 4.527, 23.071], [1.668, 10.206, 17.924], [8.663, 5.972, 21.541], [10.544, 9.042, 17.338], [8.679, 3.527, 19.184], [10.26, 7.766, 19.007], [5.681, 4.846, 12.006], [8.348, 8.672, 15.92], [6.906, 2.137, 21.065], [10.437, 2.457, 18.969], [1.651, 2.084, 23.008], [1.705, 6.391, 15.771], [3.407, 3.38, 22.647], [1.782, 6.226, 19.335], [6.908, 3.387, 22.651], [0.184, 1.102, 17.398], [5.161, 9.778, 23.067], [3.42, 2.462, 18.817], [10.405, 7.379, 21.05], [3.462, 7.513, 19.008], [8.69, 0.96, 19.157], [1.594, 8.779, 19.337], [8.804, -0.24, 17.206], [5.01, 10.188, 17.485], [6.911, 10.106, 21.254], [8.664, 9.784, 23.065], [6.931, 2.229, 18.818], [3.411, 4.851, 21.255], [5.132, 6.316, 19.521], [6.812, 7.387, 18.996], [10.408, 10.106, 21.244], [7.34, 3.397, 17.073], [3.406, 2.13, 21.059], [3.598, 6.274, 17.416], [5.161, 0.721, 21.545], [10.411, 8.633, 22.633], [1.659, 0.718, 21.532], [10.4, 2.133, 21.054], [3.356, 0.899, 17.45], [3.149, 8.864, 17.358], [1.651, 3.563, 19.14], [8.659, 2.091, 23.017], [5.161, 5.969, 21.544], [10.434, 3.831, 17.21], [3.412, 8.632, 22.637], [6.921, 7.385, 21.059], [3.415, 7.378, 21.055], [3.413, 10.102, 21.247], [5.155, 4.53, 23.075], [5.199, 0.958, 19.338], [5.288, 8.751, 18.823], [1.66, 7.336, 23.003], [5.215, 3.39, 18.596], [1.73, 5.122, 17.586], [8.655, 4.973, 17.705], [8.671, 7.341, 23.016], [6.91, 4.857, 21.262], [8.413, 8.71, 18.737], [8.659, 0.725, 21.539], [1.66, 5.964, 21.537], [3.39, 7.586, 15.731], [5.154, 2.087, 23.021], [1.659, 1.021, 19.453], [5.166, 7.337, 23.014], [8.66, 4.535, 23.072], [10.41, 4.851, 21.251], [8.583, 6.215, 19.413], [6.916, 8.634, 22.643], [10.406, 3.381, 22.643], [1.662, 9.778, 23.058], [7.295, 6.176, 11.523], [3.04, 4.139, 12.865], [7.221, 2.139, 15.146], [8.95, 0.883, 15.548], [5.28, 8.799, 15.964], [5.098, 2.6, 15.033], [9.087, 3.49, 14.294], [6.865, 6.214, 17.318], [0.061, 2.34, 15.488], [3.196, 8.129, 13.717], [10.332, 6.382, 17.599], [1.79, 10.028, 12.289], [10.318, 7.567, 15.565], [5.128, 4.39, 16.491], [5.065, 2.974, 12.907], [4.07, 6.162, 12.771], [6.795, 0.688, 17.207], [3.052, 3.682, 17.083], [6.784, 7.309, 15.327], [4.712, 6.257, 14.972]]}, "run_times": ["melt and quench of 2 cells with the learned potential PET-MAD, 64 runs (164 atoms): 2,638 to 8,267 s each on 4 vCPUs (AMD EPYC, Intel Xeon).", "r²SCAN relaxation, 128 runs (164 atoms): 107 to 719 s each on 16 vCPUs (AMD EPYC, Intel Xeon).", "HSE06 single point, 4 runs (164 atoms): 399 to 619 s each on 16 vCPUs (AMD EPYC, Intel Xeon)."]}